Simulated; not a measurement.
{"formula": "VPt", "space_group": "Pmma", "property": "surface energy and work function", "of": {"face": "(0 0 1)", "termination": "Pt, with V at 0.72 Å beneath it as cut"}, "method": {"name": "r²SCAN on a slab", "program": "dft", "known_error": "In our r²SCAN tests on four faces of Fe and Ni, work functions were 0.25 to 1.0 eV too low, and Fe's mean surface energy matched measurement; other magnets' are untested."}, "notes": ["The slab was started in the crystal's magnetic order, and no other was tried at the face.", "The surface stress is rough: in our test on one face of a metal, it went from 0.8 to 1.9 N/m with the mesh and the thickness.", "The moments are sizes, for each element's outermost atoms, however deep those lie. Each is within a sphere whose radius is about 0.4 of its atom's shortest bond, so a change in that bond at the face changes the value by that alone.", "The cut breaks 33.3 V–Pt (2.76 Å) and 16.6 Pt–Pt (2.79 Å) bonds per nm², for the two new faces together.", "The slab is bare and stoichiometric. A learned potential (PET-OMat) chose its cut and starting positions, from which r²SCAN relaxed it. A reconstruction may have been missed, and no other thickness was tried.", "The values leave out spin–orbit coupling.", "The remaining notes are on the crystal's structure and ground state.", "r²SCAN can give a metal moments that are too large, or that the real one lacks, and can choose the wrong order."], "values": {"surface_energy_J_per_m2": 2.12, "work_function_eV": 4.84, "tensile_surface_stress_averaged_over_directions_N_per_m": 1.0, "outer_atoms_move_out_from_slab_middle_A": {"Pt": -0.11}, "moment_within_spheres_of_topmost_atoms_μB": {"V": 1.75}, "their_moment_within_spheres_in_the_crystal_μB": {"V": 1.39}}, "structure": {"cell": {"a": 4.455, "b": 2.699, "c": 4.77}, "sites": [["V", "2e", 0.25, 0, 0.1724], ["Pt", "2f", 0.25, 0.5, 0.6766]], "relaxed_in": "r²SCAN", "starting_structure": "a calculated one from the Materials Project", "slab": {"atoms": 24, "thickness_A": 14.3, "surface_cell": {"a": 4.46, "b": 5.4, "gamma": 90.0}}}, "ground_state": {"method": "r²SCAN", "program": "dft", "energy_above_hull_meV_per_atom": 0, "magnetic_order": "antiferromagnetic"}, "run_times": {"this_property": ["The learned potential PET-OMat, first guess at the structure, which DFT may not use (8 atoms): 10 s on 4 vCPUs (Intel Xeon).", "The learned potential PET-OMat, screening and relaxations of candidate slabs, 3 runs (at most 96 atoms): from 19 s (1 face) to 1.9 min (12 faces) on 16 vCPUs, summing to 2.8 min.", "r²SCAN relaxation in a fixed cell, 3 runs (spin-polarised, cell with vacuum, 4 steps): from 54 s (24 atoms, 49 k-points) to 2.5 min (32 atoms, 49 k-points) on 16 vCPUs (AMD EPYC), summing to 4.5 min.", "r²SCAN single point, 6 runs (spin-polarised): from 18 s (8 atoms, 1,815 k-points) to 6.0 min (32 atoms, 121 k-points, cell with vacuum) on 16 vCPUs, summing to 9.5 min.", "Together these used 4.5 vCPU-hours.", "These runs were for 3 cuts of its faces together."]}}